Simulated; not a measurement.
{"formula": "VFeSi2", "space_group": "Immm", "property": "electric field gradients and quadrupole couplings", "method": {"name": "r²SCAN", "program": "dft", "known_error": "In our tests on 74 crystals, none a known magnet or with a U, 83 quadrupole couplings lay typically 10% from the measured ones, but small ones can be far off, and in four salts with nearly degenerate d orbitals Fe's Mössbauer splittings were mostly 1.6 to 3 times too large."}, "notes": ["The gradients are for atoms at rest. Vzz is the tensor's principal value of largest size. A coupling is the size of eQVzz/h, for the isotope's tabulated quadrupole moment Q (Stone, IAEA, INDC(NDS)-0833, 2021). A site's number counts its element's sites in the structure's order.", "The remaining notes are on the crystal's structure and ground state.", "r²SCAN puts the magnetic metals Cr, Fe and Co too low in energy beside many of their compounds, so one that has been made can seem unstable, most of all where that element is among its competing phases.", "r²SCAN can give a metal moments that are too large, or that the real one lacks, and can choose the wrong order."], "caution": "Some of these results are doubtful; see the notes after them.", "values": {"sites": {"V1": {"Vzz_1e21_V_per_m2": 2.82, "asymmetry": 0.13, "Vzz_axis": "along a", "isotope": "51V", "quadrupole_coupling_size_MHz": 3.55, "highest_NQR_line_MHz": 0.76}, "V2": {"Vzz_1e21_V_per_m2": 2.83, "asymmetry": 0.46, "isotope": "51V", "quadrupole_coupling_size_MHz": 3.56, "highest_NQR_line_MHz": 0.746}, "Fe1": {"Vzz_1e21_V_per_m2": -4.0, "asymmetry": 0.23}, "Fe2": {"Vzz_1e21_V_per_m2": 3.09, "asymmetry": 0.95}, "Si1": {"Vzz_1e21_V_per_m2": -3.35, "asymmetry": 0.1}, "Si2": {"Vzz_1e21_V_per_m2": 5.18, "asymmetry": 0.96}, "Si3": {"Vzz_1e21_V_per_m2": -5.18, "asymmetry": 0.87}, "Si4": {"Vzz_1e21_V_per_m2": -4.34, "asymmetry": 0.78}, "Si5": {"Vzz_1e21_V_per_m2": 3.54, "asymmetry": 0.79}}}, "structure": {"cell": {"a": 4.839, "b": 7.489, "c": 15.959}, "sites": [["V", "4i", 0, 0, 0.1398], ["V", "8l", 0, 0.2611, 0.4098], ["Fe", "4g", 0, 0.2483, 0], ["Fe", "8k", 0.25, 0.25, 0.25], ["Si", "4e", 0.2603, 0, 0], ["Si", "4f", 0.2599, 0.5, 0], ["Si", "4i", 0, 0, 0.3029], ["Si", "4j", 0.5, 0, 0.203], ["Si", "8l", 0, 0.3448, 0.1336]], "relaxed_in": "r²SCAN", "starting_structure": "a calculated one from the Alexandria database"}, "ground_state": {"method": "r²SCAN", "program": "dft", "energy_above_hull_meV_per_atom": 35, "magnetic_order": "antiferromagnetic", "kind_of_order_is_decided_in_this_method": false}, "notes_on_the_results": {"notes": ["By Löwdin's projections, V1's d orbitals hold 4.06 electrons, and dxy + dx²−y² − (dxz + dyz)/2 − dz² is +0.13, with z along the axis of Vzz; V2's d orbitals hold 4.10 electrons, and dxy + dx²−y² − (dxz + dyz)/2 − dz² is +0.03, with z along the axis of Vzz. These counts move charge from anions to cations, so they compare only between sites with like neighbours, and to about 0.03 electron. A positive imbalance makes Vzz more positive, but uneven p orbitals, which aren't counted, often outweigh it.", "At Fe1, Fe2, Si1, Si2, Si3, Si4 and Si5, a coarser mesh of k-points may change the gradient by up to a quarter, or by 0.04 × 10²¹ V/m² where it is small.", "The gradients are those of the magnetic state, whose order, uneven filling of the orbitals or slight distortion can give a site a gradient or an asymmetry that the structure's symmetry forbids. Where it makes a site's atoms differ, the largest is given. Vzz runs from +2.70 to +3.09 at Fe2. An NQR line leaves out the hyperfine field of that order, which would split it.", "Where the asymmetry is near 1, Vzz's sign and axis say little.", "The remaining notes are on the crystal's structure and ground state.", "The magnetic order is undecided, since the lowest states are too close to rank with confidence.", "In its magnetic order, a distortion strains the crystal by up to 0.2% and shifts atoms by up to 0.01 Å, which is averaged out in the structure that is given."]}, "run_times": {"this_property": ["r²SCAN single point with electric field gradients, 2 runs (48 atoms, spin-polarised): 2.3 min (100 k-points) and 3.1 min (192 k-points) on 16 vCPUs (AMD EPYC).", "r²SCAN single point (48 atoms, 160 k-points, spin-polarised): 4.5 min on 16 vCPUs (AMD EPYC).", "Together these used 2.6 vCPU-hours."]}}